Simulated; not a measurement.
{"formula": "MgCd2NpO6", "space_group": "P2_1/c", "property": "magnetic ground state among collinear orders", "method": {"name": "r²SCAN", "program": "dft", "known_error": "On compounds of Ce, Yb and the actinides in our tests, it told rightly whether a magnet has a net moment or is an antiferromagnet in 29 of 41, and gave moments to 30 of 43 that have no magnetic order."}, "notes": ["The moments are spins alone, and a site's is that within a sphere whose radius is about 0.4 of its atom's shortest bond.", "A label such as O1 counts that element's sites, in the structure's order.", "The values with spin–orbit coupling rest on a further run, with no atom moved and the spins started along c. All the others leave it out. A small change in an actinide's spin doesn't show that the coupling matters little.", "A partly filled 5f shell has several states in r²SCAN, and a calculation can end in one that is up to 0.1 eV per atom above the lowest, with another gap and another ranking of the magnetic orders.", "The moments on neptunium are the spins alone, without the orbital moment, which opposes the spin and is usually as large or larger. The real moments on neptunium, and their order, may be quite different, or they may vanish.", "r²SCAN puts the filled 5f levels of neptunium too high and the empty ones too low, so the real gap may be much wider than r²SCAN's, as it was by 1.5 to 2 eV in our tests of three dioxides.", "With spin–orbit coupling a gap in r²SCAN is usually too narrow, so it needn't be nearer the real one than the gap without."], "caution": "Some of these results are doubtful; see the notes after them.", "structure": {"cell": {"a": 5.459, "b": 5.642, "c": 9.679, "beta": 124.32}, "sites": [["Mg", "2a", 0, 0, 0], ["Cd", "4e", 0.2603, 0.0497, 0.7498], ["Np", "2d", 0.5, 0, 0.5], ["O", "4e", 0.1386, 0.0532, 0.2503], ["O", "4e", 0.2501, 0.6923, 0.0579], ["O", "4e", 0.3758, 0.1961, 0.0619]], "relaxed_in": "r²SCAN", "starting_structure": "a calculated one from the Alexandria database"}, "values": {"magnetic_order": "ferromagnetic", "kind_of_order_is_decided_in_this_method": false, "net_moment_μB_per_formula_unit": 1.0, "magnetisation_T": 0.095, "site_moments_μB": {"Np": 1.01, "O1": -0.04, "O2": -0.04, "O3": -0.04}, "with_spin_orbit": {"sizes_of_spin_moments_μB": {"Np": 0.94}, "net_spin_moment_μB_per_formula_unit": 0.95}, "without_it_on_the_same_k_points": {"sizes_of_spin_moments_μB": {"Np": 1.01}, "net_spin_moment_μB_per_formula_unit": 1.0}, "list_of_orders": [{"order": "parallel spins", "energy_meV_per_magnetic_atom": 0}, {"order": "spins opposed in all of the Np–Np pairs at 5.46 Å, half at 5.60 Å and none at 5.64 Å", "energy_meV_per_magnetic_atom": 0.2}, {"order": "spins opposed in none of the Np–Np pairs at 5.46 Å, half at 5.60 Å and none at 5.64 Å", "energy_meV_per_magnetic_atom": 0.2}, {"order": "spins opposed in none of the Np–Np pairs at 5.46 Å, half at 5.60 Å and all at 5.64 Å", "energy_meV_per_magnetic_atom": 0.2}]}, "ground_state": {"method": "r²SCAN", "program": "dft", "energy_above_hull_meV_per_atom": 0}, "notes_on_the_results": {"notes": ["By their coarse meshes of k-points, the list's energies can be several meV off.", "The lowest orders that were compared lie within 1 meV per magnetic atom of each other, so in this method the crystal would order only below about 10 K, if at all, unless other pairs of spins couple more strongly.", "The magnetic order is undecided, since the lowest states are too close to rank with confidence. One of them has opposed spins and no net moment, and the values are for another.", "This is the lowest state found from nine collinear starts. The list's distances and energies, per Np, are from rougher runs with fewer k-points, on the structure relaxed from parallel spins. The list leaves out further states, from +0.3 up."]}}